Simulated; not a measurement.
{"formula": "La2NiPd", "space_group": "P2_1/m", "property": "relaxed structure and formation energy", "method": {"name": "r²SCAN", "program": "dft", "known_error": "On alloys and other crystals with few anions or none in our tests, it missed measured formation enthalpies by 0.05 eV per atom and volumes by 1.5% on average. Its competing phases and elements may have used any of our builds. Put on one zero, their energies agreed within 0.13 meV per atom in nine of ten, but about one magnetic run in fifty ended in another state."}, "notes": ["A learned potential took the relaxation's first steps, and DFT finished it. No distortion of lower symmetry was looked for, except any that an order of spins or orbitals brings, so the crystal may be unstable against one.", "The hull is built from a list of measured and predicted phases of these elements, in the same method. Most of those were relaxed by a learned potential and then loosely by DFT, which in a few left the potential's cell as it was.", "In our tests the cohesive energies of 22 transition metals missed by 0.4 eV per atom on average, and a compound carries its elements' errors in proportion.", "The states at the Fermi level are averaged over about 0.1 eV.", "A label such as La1 counts that element's sites, in the structure's order.", "The formation energy is relative to double hcp La, ferromagnetic fcc Ni and fcc Pd (ferromagnetic in r²SCAN, unlike the real metal; the moments lower that metal by about 10 meV per Pd atom)."], "values": {"formation_energy_eV_per_atom": -0.538, "energy_above_hull_meV_per_atom": 16, "cohesive_energy_eV_per_atom": 4.69, "band_gap_eV": 0.0, "states_at_fermi_level_per_eV_per_atom": 0.75, "unenhanced_sommerfeld_coefficient_mJ_per_K2_per_mol_of_atoms": 1.77, "density_g_per_cm3": 7.6, "volume_Å3_per_atom": 24.21, "magnetic_order": "none", "dimensions_of_bonding": 3, "is_polar": false, "nearest_neighbours_Å": {"Ni–Pd": 2.89, "La–Ni": 3.0}, "neighbours": {"La1": "4 Ni (2 at 3.00, 1 at 3.11 and 1 at 3.15 Å), 3 Pd (2 at 3.06 and 1 at 3.07 Å) and 8 La at 3.75 to 4.03 Å", "La2": "3 Ni (2 at 3.01 and 1 at 3.09 Å), 4 Pd (2 at 3.06, 1 at 3.09 and 1 at 3.12 Å) and 8 La at 3.68 to 4.03 Å", "Ni": "2 Pd at 2.89 Å and 7 La at 3.00 to 3.15 Å", "Pd": "2 Ni at 2.89 Å and 7 La at 3.06 to 3.12 Å"}, "lowest_mixture_of_other_formulas": [{"formula": "LaNi", "space_group": "Cmcm", "share_of_atoms": 0.5, "formation_energy_eV_per_atom": -0.264, "structure_is_from": "the Materials Project"}, {"formula": "LaPd", "space_group": "Cmcm", "share_of_atoms": 0.5, "formation_energy_eV_per_atom": -0.844, "structure_is_from": "the Materials Project"}], "energy_above_that_mixture_meV_per_atom": 16}, "structure": {"cell": {"a": 5.87, "b": 4.472, "c": 7.857, "beta": 110.12}, "sites": [["La", "2e", 0.2271, 0.25, 0.4384], ["La", "2e", 0.2352, 0.25, 0.9278], ["Ni", "2e", 0.6633, 0.25, 0.2917], ["Pd", "2e", 0.6688, 0.25, 0.7902]], "relaxed_in": "r²SCAN", "before_relaxation": {"source": "a calculated one from the Alexandria database", "space_group": "P2_1/m", "cell": {"a": 5.892, "b": 4.48, "c": 7.9, "beta": 109.62}, "sites": [["La", "2e", 0.2273, 0.25, 0.4381], ["La", "2e", 0.2347, 0.25, 0.928], ["Ni", "2e", 0.6642, 0.25, 0.2918], ["Pd", "2e", 0.6698, 0.25, 0.7906]]}}, "notes_on_the_results": {"notes": ["Another structure of this formula, one from OQMD in space group Amm2, lies 3 meV per atom above the crystal, which counts as a tie, and has nearly the same volume.", "No lower state came from starting with parallel or opposed spins."]}, "run_times": {"relaxation_and_ground_state": ["The learned potential PET-OMat, first guess at the structure, which DFT may not use (8 atoms): 9 s on 4 vCPUs (Intel Xeon).", "r²SCAN single point, 15 runs (8 atoms): from 12 s (160 k-points, light settings) to 50 s (160 k-points, spin-polarised, light settings) on 4 vCPUs (AMD EPYC), summing to 7.7 min.", "r²SCAN single point, 3 runs: from 14 s (8 atoms, 490 k-points) to 21 s (16 atoms, 80 k-points, spin-polarised, light settings) on 16 vCPUs (AMD EPYC), summing to 52 s.", "r²SCAN relaxation (8 atoms, 210 k-points, 5 steps): 14 s on 16 vCPUs (AMD EPYC).", "r²SCAN single point with band energies (8 atoms, 240 k-points, bands at 324 k-points): 20 s on 16 vCPUs (AMD EPYC).", "Together these used 54 vCPU-minutes."]}}